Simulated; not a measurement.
{"formula": "ZnCr2S4", "space_group": "Fd-3m", "property": "the elastic constants, and the bulk, shear and Young's moduli", "method": {"name": "small strains, starting from the crystal as relaxed in vdW-DF2", "program": "VASP 6.6.1", "run_in": "vdW-DF2", "as_run": ["VASP strained the relaxed crystal, in vdW-DF2."], "in_general": "The cell is strained slightly along each independent direction, its atoms are relaxed, and the elastic constants are read from the stresses, in the ground state's own method and magnetic order. The moduli are Hill's means for a dense polycrystal at 0 K. They say how a perfect crystal gives at first, and nothing of when it yields or breaks. Our DFT code, VASP or ABINIT gives the forces and stresses, and our own scripts fit the constants to them. Outside our DFT code they also relax the atoms, and they correct VASP's stress for its cutoff."}, "notes": ["VASP strained the relaxed crystal, in vdW-DF2."], "structure": {"origin_choice": 2, "cell": {"a": 10.275}, "sites": [["Zn", "8a", 0.125, 0.125, 0.125], ["Cr", "16d", 0.5, 0.5, 0.5], ["S", "32e", 0.2602, 0.2602, 0.2602]], "relaxed_in": "vdW-DF2", "starting_structure": "a measured one from the Crystallography Open Database"}, "values": {"bulk_modulus_in_GPa": 75, "shear_modulus_in_GPa": 39, "Young's_modulus_in_GPa": 100}, "notes_on_the_results": {"notes": ["Elastic constants in GPa (atoms relaxed under strains of about 1%, averaged over magnetic domains): C₁₁ = 116, C₁₂ = 54.9, C₄₄ = 46.2.", "A polycrystal, by Hill's mean: bulk modulus 75.3 GPa, shear modulus 39.2 GPa, Young's modulus 100 GPa, Poisson's ratio 0.28."]}, "run_times": {"this_calculation": ["The learned potential PET-OMat, finite-difference Hessian to precondition DFT's relaxation, 5 runs (28 atoms): 12 to 14 s each on 4 vCPUs (AMD EPYC), summing to 66 s.", "VASP, vdW-DF2 relaxation in a fixed cell for the elastic constants, 5 runs (28 atoms, 36 k-points, spin-polarised): from 10 min (2 steps) to 21 min (3 steps) on 32 vCPUs, summing to 78 min.", "Together these used 42 vCPU-hours."]}}